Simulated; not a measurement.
{"formula": "Mg2RuRhAs2", "space_group": "Ibam", "property": "Bader charges", "method": {"name": "r²SCAN, with Bader's analysis of the density", "program": "our DFT code", "known_error": "In our tests on over 100 crystals, our DFT code's and VASP's mean charges of an element differed by 0.01 e in the median, and by about 0.3 e at most, in perchlorates, where our DFT code's match a calculation with all the electrons."}, "notes": ["A Bader charge is not an oxidation state: in a salt it's usually smaller, and in an alloy it also counts how the atoms share the space.", "Our own script averages the atoms' charges, and gives any maximum of the density on a bond between two like atoms of a non-metal or metalloid to those atoms.", "Electrons between the atoms, as in an electride, count as an atom's unless the density has a maximum there."], "values": {"mean_charges_e": {"Mg": 1.61, "Ru": -0.57, "Rh": -0.76, "As": -0.95}, "mean_basin_volumes_Å3": {"Mg": 6.2, "Ru": 18.2, "Rh": 19.1, "As": 25.9}}, "structure": {"cell": {"a": 5.786, "b": 12.12, "c": 5.789}, "sites": [["Mg", "8j", 0.2397, 0.345, 0], ["Ru", "4a", 0, 0, 0.25], ["Rh", "4b", 0.5, 0, 0.25], ["As", "8j", 0.2368, 0.1223, 0]], "relaxed_in": "r²SCAN", "starting_structure": "a calculated one from the Alexandria database"}, "ground_state": {"method": "r²SCAN", "program": "our DFT code", "energy_above_hull_meV_per_atom": 83, "magnetic_order": "none"}, "run_times": {"this_property": ["Our DFT code, r²SCAN single point with Bader charges (12 atoms, 432 k-points): 38 s on 4 vCPUs (AMD EPYC)."]}}